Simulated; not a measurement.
{"formula": "SrCuCrS3", "space_group": "P2_1/m", "property": "magnetic ground state among collinear orders", "method": {"name": "r²SCAN", "program": "dft", "known_error": "On insulators without a U in our tests, it told rightly whether a magnet has a net moment or is an antiferromagnet in 124 of 135, missed measured ordered moments by 0.4 μB on average, and gave an order to 9 of 22 that really have none. Its competing phases and elements may have used any of our builds. Put on one zero, their energies agreed within 0.13 meV per atom in nine of ten, but about one magnetic run in fifty ended in another state."}, "notes": ["The moments are spins alone, and a site's is that within a sphere whose radius is about 0.4 of its atom's shortest bond.", "A label such as S1 counts that element's sites, in the structure's order."], "caution": "Some of these results are doubtful; see the notes after them.", "values": {"magnetic_order": "antiferromagnetic", "kind_of_order_is_decided_in_this_method": true, "net_moment_μB_per_formula_unit": 0.0, "site_moments_μB": {"Cr": [2.78, -2.78], "S1": [0.03, -0.03], "S2": [0.08, -0.08]}, "list_of_orders": [{"order": "the ground state's order (spins opposed in none of the Cr–Cr pairs at 3.60 Å, all at 6.51 Å and all at 6.80 Å)", "energy_meV_per_magnetic_atom": -3.6}, {"order": "spins opposed in none of the Cr–Cr pairs at 3.60 Å, none at 6.51 Å and all at 6.80 Å", "energy_meV_per_magnetic_atom": -3.4}, {"order": "parallel spins", "energy_meV_per_magnetic_atom": 0}, {"order": "spins opposed in none of the Cr–Cr pairs at 3.60 Å, all at 6.51 Å and none at 6.80 Å", "energy_meV_per_magnetic_atom": 0.2}, {"order": "spins opposed in all of the Cr–Cr pairs at 3.60 Å, none at 6.51 Å and all at 6.80 Å", "energy_meV_per_magnetic_atom": 15.7}]}, "structure": {"cell": {"a": 7.565, "b": 3.744, "c": 8.47, "beta": 106.69}, "sites": [["Sr", "2e", 0.2105, 0.25, 0.2556], ["Cu", "2e", 0.0836, 0.25, 0.5918], ["Cr", "2e", 0.6707, 0.25, 0.1521], ["S", "2e", 0.1198, 0.25, 0.8688], ["S", "2e", 0.5433, 0.25, 0.8571], ["S", "2e", 0.7544, 0.25, 0.4562]], "relaxed_in": "r²SCAN", "starting_structure": "a calculated one from the Open Quantum Materials Database"}, "ground_state": {"method": "r²SCAN", "program": "dft", "energy_above_hull_meV_per_atom": 31}, "notes_on_the_results": {"notes": ["By their coarse meshes of k-points, the list's energies can be several meV off.", "Spins are parallel out to 6.41 Å, and opposed in all of the Cr–Cr pairs at 6.51 Å and in all at 6.80 Å. The spins form (100) layers 2.5 to 4.8 Å apart, two up and two down.", "This is the lowest state found from ten collinear starts. The list's distances and energies, per Cr, are from rougher runs with fewer k-points, on the structure relaxed from parallel spins. With the full k-points, and relaxed only where that promised a gain, this state lies 3.5 meV per Cr below parallel spins. Relaxing this order promised next to no gain, so its structure is the one to which the parallel start relaxed. The list leaves out further states, from +16.1 up.", "Without a U, the gap in r²SCAN of a compound with moments on an open d shell can be several times too narrow."]}}